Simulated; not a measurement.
{"material": "WSSe (Se–W–S from the bottom) on WSSe (S–W–Se from the bottom), parallel, under a vertical pressure of 8 GPa", "series": ["WSSe (Se–W–S from the bottom) on WSSe (S–W–Se from the bottom), parallel: the vertical pressure changes"], "method": "Plane-wave PAW DFT in VASP, with static nuclei and a dipole correction, for a free-standing stack. It's relaxed in r²SCAN+rVV10 at 380 eV and 12×12 k-points, and again in each of rev-vdW-DF2, optB86b-vdW and LDA, on that method's own lattice. The lattice is the lone layer's. HSE06-D3(BJ) gives single points on the r²SCAN+rVV10 structures, at 350 eV and 9×9 k-points. Levels are generalised Kohn–Sham ones, on the mesh and the lines of symmetry, or for HSE06 on its mesh and at the main method's edges and valleys. Spin–orbit coupling is left out unless it's named, and starts with spin were tried in r²SCAN+rVV10. Each layer's type of structure is assumed, and it may never have been made in that form. The whole upper layer is shifted along the cell's long diagonal, and at each shift only its mean place in the plane is held. Each stacking keeps its symmetry, which in the hollows is threefold. Barriers and stresses are read from a Fourier series through those energies and slopes. The pressure is a constant force on the outermost atoms, whose work the energies include. Real bilayers switch by moving their walls, so the barrier gives no coercive field. The FFT grids are set by hand, so that compared runs share them, and VASP warns wherever one is under its accurate size.", "definitions": "In the eclipsed stacking the facing anions lie over each other, and the hollow ones are a third and two thirds of the cell's long diagonal from it. A stacking's letters are its planes' sites from the bottom, with capitals for the anions and a space between layers. Two layers are parallel if the sites run the same way from the first plane of each to its second. The binding energy is against the layers alone on the same lattice, per area of one interface, and a spacing is between the facing planes of atoms. The potential's step is the electrostatic potential in the vacuum above less that below, and so is positive where the dipole points up. An electron's vacuum level is that much higher below than above. The polarisation is the dipole per area, which is ε₀ times the step. The moved electrons are those that cross the middle of a gap as the layers are put together.", "known_errors": ["Against measurements, r²SCAN+rVV10's mean absolute error, as a share of their mean, is 16% for the steps of BN's and four dichalcogenides' parallel stacks of 2 to 6 layers (chiefly Wang et al., arXiv:2108.07659, and Cao et al., arXiv:2407.20303; 14 values, mostly too low; 18% in changes between like cases, with 13 of 16 the right way; mark met); 2.8% for a BN bilayer's steps up to 1.7 GPa (arXiv:2609.30491; 5 values, mostly too high; 13% in changes between like cases, with 10 of 10 the right way; mark met); 6% for the splittings at K between the layers of WSe₂ (2 values; 36% in changes between like cases, with 1 of 1 the right way; mark met); 7% for bilayers' shear modes (10 values, mostly too low; 29% in changes between like cases, with 4 of 4 the right way; mark met); 6% for their breathing modes (7 values, mostly too low; 48% in changes between like cases, with 5 of 5 the right way; mark met); 51% for a shear wall's width in WS₂ (Weston et al., arXiv:1911.12664, who don't define it; 1 value, too high; mark missed); 0.3% for hexagonal layers' lattice constants, against their bulk crystals' (11 values, mostly too high; 2.2% in changes between like cases, with 53 of 53 the right way; mark met); 1.6% for the distances between layers' middles, against their bulk crystals' (13 values, mostly too high; 3.4% in changes between like cases, with 67 of 67 the right way; mark met). The marks are our own, and were set beforehand.", "Barriers and binding energies weren't checked against measurements. In an early sample of these bilayers, the bridge's energy differs from the RPA's by 6% (40 cases, and 30% at worst) in r²SCAN+rVV10, and by 77% (40 cases, mostly above, and 124% at worst) in HSE06-D3(BJ). Neither the RPA nor HSE06-D3(BJ) has its own spacings, on which that energy depends steeply.", "The LDA has no long-range dispersion. Its binding energies in an early sample of bilayers differ from r²SCAN+rVV10's by 34% (144 cases, mostly below, and 50% at worst).", "In an early sample, Quantum ESPRESSO differs from VASP by 7% (47 cases, mostly below, and at worst −9.9 against +1.9 mV) in the step, and 11% (56 cases, mostly below, and 18% at worst) in the bridge's energy. Each such percentage is the sum of the differences' sizes over the sum of the values'. A later case can differ by more than the sample's worst.", "A Janus layer's own step differs between the codes through Quantum ESPRESSO's potentials, which were made for PBE. In one MoSSe layer its step is 11% under VASP's with PseudoDojo's and 5% over with SG15's, while harder potentials move VASP's by under 2%.", "Band edges and gaps weren't checked against measurements. These methods' gaps, HSE06's included, are usually under a free layer's quasiparticle gap."], "layers_from_the_bottom": [{"layer": "WSSe (S–W–Se from the bottom)", "structure": "trigonal prismatic (H)", "r²SCAN+rVV10": {"own_lattice_constant_A": 3.237, "strain_percent": 0.0, "size_of_its_own_step_V": 0.716}}, {"layer": "WSSe (Se–W–S from the bottom)", "structure": "trigonal prismatic (H)", "r²SCAN+rVV10": {"own_lattice_constant_A": 3.237, "strain_percent": 0.0, "size_of_its_own_step_V": 0.716}}], "symmetry": "The two hollow stackings are each other's mirror images, with the same energy and opposite dipoles. So only the first is listed, and the bridge and the eclipsed stacking have no vertical dipole.", "lattice_constant_A": {"r²SCAN+rVV10": 3.237, "rev-vdW-DF2": 3.234, "optB86b-vdW": 3.232, "LDA": 3.191}, "stackings": {"first hollow": {"sites": "AbA BcB", "spacing_A": {"r²SCAN+rVV10": 2.783, "rev-vdW-DF2": 2.716, "optB86b-vdW": 2.721, "LDA": 2.647}, "potential's_step_mV": {"r²SCAN+rVV10": -107.6, "rev-vdW-DF2": -109.4, "optB86b-vdW": -107.7, "LDA": -123.1, "HSE06-D3(BJ)": -107.0}, "upward_force_left_on_the_upper_layer_eV_per_A_per_cell": {"HSE06-D3(BJ)": -0.278}, "electrons_moved_up_1e12_per_cm2": {"r²SCAN+rVV10": [3.88]}, "rise_of_the_mean_potential_at_the_atoms_between_the_layers_mV": {"r²SCAN+rVV10": -103.8, "rev-vdW-DF2": -104.5, "rev-vdW-DF2 with spin–orbit coupling": -102.4, "optB86b-vdW": -102.7, "LDA": -116.6, "HSE06": -103.7}, "shear_mode_of_rigid_layers_per_cm": {"r²SCAN+rVV10": 29.0, "rev-vdW-DF2": 30.7, "optB86b-vdW": 30.5, "LDA": 32.9}, "breathing_mode_of_rigid_layers_per_cm": {"r²SCAN+rVV10": 52.5, "rev-vdW-DF2": 53.8, "optB86b-vdW": 53.5, "LDA": 55.3}, "gap_eV": {"r²SCAN+rVV10": 1.203, "rev-vdW-DF2": 1.118, "rev-vdW-DF2 with spin–orbit coupling": 0.999, "optB86b-vdW": 1.132, "LDA": 1.052, "HSE06": 1.551}, "valence_and_conduction_edges_against_the_vacuum_above_eV": {"r²SCAN+rVV10": [-5.578, -4.375], "rev-vdW-DF2": [-5.618, -4.5], "rev-vdW-DF2 with spin–orbit coupling": [-5.588, -4.589], "optB86b-vdW": [-5.577, -4.445], "LDA": [-5.571, -4.52], "HSE06": [-5.756, -4.206]}, "their_places": {"r²SCAN+rVV10": ["Γ, with 43% and 57% on the layers from the bottom", "K, with 100% and 0% on the layers from the bottom"], "rev-vdW-DF2 with spin–orbit coupling": ["Γ, with 43% and 57% on the layers from the bottom", "0.55 of the way from Γ to K, with 68% and 32% on the layers from the bottom"], "HSE06": ["Γ, with 44% and 56% on the layers from the bottom", "K, with 100% and 0% on the layers from the bottom"]}, "splitting_of_the_top_two_filled_levels_at_K_meV": {"r²SCAN+rVV10": 147.0, "rev-vdW-DF2": 155.0, "rev-vdW-DF2 with spin–orbit coupling": 159.0, "optB86b-vdW": 152.0, "LDA": 182.0, "HSE06": 149.0}}, "bridge": {"sites": "midway between the hollows", "energy_over_the_first_hollow_meV_per_cell": {"r²SCAN+rVV10": 54.79, "LDA": 67.45, "HSE06-D3(BJ)": 76.77}, "spacing_A": {"r²SCAN+rVV10": 2.875, "LDA": 2.756}, "upward_force_left_on_the_upper_layer_eV_per_A_per_cell": {"HSE06-D3(BJ)": -0.254}}, "eclipsed": {"sites": "AbA AbA", "energy_over_the_first_hollow_meV_per_cell": {"r²SCAN+rVV10": 299.7, "rev-vdW-DF2": 312.98, "optB86b-vdW": 309.28, "LDA": 327.28, "HSE06-D3(BJ)": 394.33}, "spacing_A": {"r²SCAN+rVV10": 3.311, "rev-vdW-DF2": 3.267, "optB86b-vdW": 3.269, "LDA": 3.238}, "upward_force_left_on_the_upper_layer_eV_per_A_per_cell": {"HSE06-D3(BJ)": -0.197}}}, "sliding_between_the_hollows": {"change_in_the_step_from_the_first_to_the_second_mV": {"r²SCAN+rVV10": 215.2, "rev-vdW-DF2": 218.8, "optB86b-vdW": 215.4, "LDA": 246.3, "HSE06-D3(BJ)": 214.1}, "half_the_change_in_polarisation_pC_per_m": {"r²SCAN+rVV10": 0.953, "rev-vdW-DF2": 0.969, "optB86b-vdW": 0.953, "LDA": 1.09, "HSE06-D3(BJ)": 0.948}, "methods_agree_on_that_change's_sign": "yes", "barrier_from_the_lower_hollow_meV_per_cell": {"r²SCAN+rVV10": 54.79, "LDA": 67.45}, "barrier_from_the_lower_hollow_meV_per_A2": {"r²SCAN+rVV10": 6.039, "LDA": 7.649}, "largest_shear_stress_out_of_the_lower_hollow_MPa": {"r²SCAN+rVV10": 1616.0, "rev-vdW-DF2": 1795.0, "optB86b-vdW": 1776.0, "LDA": 2083.0}}, "lone_wall_between_opposite_domains": {"model": "These are worked out from each method's sliding curve and the layer's stiffness, by the continuum Frenkel–Kontorova model of two flat sheets that share the strain, and not from a cell with a wall in it. A shear wall runs along the slip, and a tensile one across it. The width is the slip over its steepest gradient.", "layer's_C11_and_C12_N_per_m": {"r²SCAN+rVV10": [145.4, 30.0], "rev-vdW-DF2": [137.3, 26.4], "optB86b-vdW": [138.3, 26.7], "LDA": [145.8, 27.4]}, "shear_wall's_energy_eV_per_nm": {"r²SCAN+rVV10": 1.823, "rev-vdW-DF2": 1.882, "optB86b-vdW": 1.876, "LDA": 2.055}, "shear_wall's_width_nm": {"r²SCAN+rVV10": 2.28, "rev-vdW-DF2": 2.12, "optB86b-vdW": 2.14, "LDA": 2.03}, "tensile_wall's_energy_eV_per_nm": {"r²SCAN+rVV10": 2.895, "rev-vdW-DF2": 2.962, "optB86b-vdW": 2.953, "LDA": 3.225}, "tensile_wall's_width_nm": {"r²SCAN+rVV10": 3.62, "rev-vdW-DF2": 3.34, "optB86b-vdW": 3.37, "LDA": 3.18}}, "r²SCAN+rVV10_along_the_long_diagonal": {"shift_from_the_eclipsed_stacking_A": [0.0, 0.934, 1.869, 2.336, 2.803], "energy_meV_per_cell": [299.7, 173.73, 0.0, 30.43, 54.79], "spacing_A": [3.311, 3.079, 2.783, 2.833, 2.875], "potential's_step_mV": [0.0, -22.3, -107.6, -72.0, 0.0]}, "r²SCAN+rVV10_structure_in_the_first_hollow": {"cell_A": [[2.803, -1.6183, 0.0], [2.803, 1.6183, 0.0], [0.0, 0.0, 24.0]], "fractional_positions": {"S": "0.0000 0.0000 0.3091; 0.3333 0.3333 0.6909", "W": "0.3333 0.3333 0.3719; 0.6667 0.6667 0.6280", "Se": "0.0000 0.0000 0.4421; 0.3333 0.3333 0.5580"}}, "run_times": ["r²SCAN+rVV10 relaxation in VASP, 7 runs (3 to 6 atoms): 49 to 337 s each on 8 vCPUs (AMD EPYC, Intel Xeon).", "r²SCAN+rVV10 relaxation in VASP, 4 runs (6 atoms): 274 to 690 s each on 16 vCPUs (AMD EPYC, Intel Xeon).", "r²SCAN+rVV10 single point and bands in VASP (6 atoms): 113 s on 16 vCPUs (AMD EPYC).", "r²SCAN+rVV10 single points in VASP (6 atoms): 401 s on 8 vCPUs (Intel Xeon).", "rev-vdW-DF2 relaxation in VASP, 9 runs (3 to 6 atoms): 37 to 504 s each on 8 vCPUs (AMD EPYC, Intel Xeon).", "rev-vdW-DF2 single point and bands in VASP (6 atoms): 70 s on 8 vCPUs (Intel Xeon).", "rev-vdW-DF2 single point and bands with spin–orbit coupling in VASP (6 atoms): 191 s on 16 vCPUs (AMD EPYC).", "rev-vdW-DF2 single points in VASP (6 atoms): 202 s on 8 vCPUs (AMD EPYC).", "optB86b-vdW relaxation in VASP, 9 runs (3 to 6 atoms): 33 to 321 s each on 8 vCPUs (AMD EPYC, Intel Xeon).", "optB86b-vdW single point and bands in VASP (6 atoms): 113 s on 8 vCPUs (AMD EPYC).", "optB86b-vdW single points in VASP (6 atoms): 222 s on 8 vCPUs (AMD EPYC).", "LDA relaxation in VASP, 9 runs (3 to 6 atoms): 24 to 284 s each on 8 vCPUs (AMD EPYC).", "LDA single point and bands in VASP (6 atoms): 96 s on 8 vCPUs (AMD EPYC).", "LDA single points in VASP (6 atoms): 112 s on 8 vCPUs (AMD EPYC).", "HSE06-D3(BJ) single point in VASP, 3 runs (6 atoms): 549 to 1,536 s each on 32 vCPUs (AMD EPYC, Intel Xeon).", "r²SCAN+rVV10 single points with spin in VASP (6 atoms): 402 s on 8 vCPUs (Intel Xeon).", "r²SCAN+rVV10 single points of the layers, together and alone, in VASP (6 atoms): 179 s on 8 vCPUs (Intel Xeon)."]}